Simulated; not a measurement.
{"formula": "Bi10Mo3O24", "space_group": "C2", "property": "point defect", "of": {"defect": "Mo on Bi's site", "site": ["Bi", "4c", 0.2397, 0.4764, 0.8126]}, "method": {"name": "DD-RSH-CAM supercell at one k-point, with the atoms held where r²SCAN left them after a search in PBEsol, and corrected for its size", "program": "VASP 6.6.1, with our DFT code for the band gap and the permittivities, and pydefect 0.10.1 for the correction", "known_error": "This sort of defect wasn't checked systematically, but donors' levels deeper than 0.1 eV were 0.4 eV from measured ones on average, and anion vacancies' 0.2 eV."}, "notes": ["Each charge's spin was chosen at a k-point that splits degenerate levels, and in PBEsol unless another came close there, so a higher one may be the true one. Only the nearest neighbours are listed, so longer bonds may be left out.", "The remaining notes are on the crystal's structure and ground state.", "With spin–orbit coupling a gap in r²SCAN is usually too narrow, so it needn't be nearer the real one than the gap without."], "caution": "Some of these results are doubtful; see the notes after them.", "values": {"host_band_gap_eV": 4.58, "transition_levels": [{"charges": "+3/+2", "above_valence_band_eV": 2.91, "below_conduction_band_eV": 1.66}, {"charges": "+2/0", "above_valence_band_eV": 3.03, "below_conduction_band_eV": 1.55}, {"charges": "0/-1", "above_valence_band_eV": 3.58, "below_conduction_band_eV": 1.0}, {"charges": "-1/-2", "above_valence_band_eV": 3.73, "below_conduction_band_eV": 0.85}]}, "structure": {"cell": {"a": 23.734, "b": 5.658, "c": 8.729, "beta": 95.89}, "sites": [["Bi", "4c", 0.0367, 0.0003, 0.324], ["Bi", "4c", 0.0759, 0.5, 0.5907], ["Bi", "4c", 0.1483, 0.4789, 0.2475], ["Bi", "4c", 0.1929, 0.9182, 0.5458], ["Bi", "4c", 0.2397, 0.4764, 0.8126], ["Mo", "2a", 0, 0.5169, 0], ["Mo", "4c", 0.1265, 0.9575, 0.9251], ["O", "2b", 0, 0.2047, 0.5], ["O", "2b", 0, 0.7186, 0.5], ["O", "4c", 0.0102, 0.3472, 0.8353], ["O", "4c", 0.06, 0.6987, 0.0512], ["O", "4c", 0.0757, 0.892, 0.7666], ["O", "4c", 0.1029, 0.2669, 0.405], ["O", "4c", 0.1086, 0.1364, 0.0813], ["O", "4c", 0.1084, 0.7557, 0.4247], ["O", "4c", 0.171, 0.7153, 0.9892], ["O", "4c", 0.1757, 0.1386, 0.8372], ["O", "4c", 0.1757, 0.5725, 0.6438], ["O", "4c", 0.222, 0.7493, 0.3478], ["O", "4c", 0.2231, 0.2642, 0.313]], "relaxed_in": "r²SCAN", "starting_structure": "a calculated one from the Materials Project"}, "ground_state": {"method": "r²SCAN", "program": "our DFT code", "energy_above_hull_meV_per_atom": 0, "magnetic_order": "none"}, "notes_on_the_results": {"notes": ["From another starting structure this defect rearranged the whole cell, so a lower form exists, its energies are upper limits, and its levels may be wrong.", "Charges from +3 to −3 were calculated, in a supercell of 74 atoms whose images lie 10.4 Å apart. There, at one mean-value k-point, away from Γ, VASP relaxed 38 defect structures with PBEsol, and then, with r²SCAN, the best at each charge that the defect held. A relaxation stops, often at its first step in the second functional, once it is predicted to gain under 4 meV more in the first or 8 meV in the second, and that gain is counted. One that runs out of steps may have up to 50 meV left. The size correction (after Kumagai and Oba) uses a static permittivity of 24 to 39 by axis. Of three sites it is on the one that is lowest at a charge of +3, by 0.61 and 0.94 eV in PBEsol. Its other charges were started only there, and on another site its levels may differ. Of the five sites that Bi has, only three were calculated.", "VASP then ran DD-RSH-CAM on seven of the defect's structures and on the perfect cell, with the atoms held. Those are the states that were stable in r²SCAN or might become so, with any other spin that lay lowest in PBEsol but that neither of the two could hold, and the hybrid hasn't tested any other charge. The valence-band top is the perfect cell's highest level, moved by r²SCAN's step from its k-point to the true top, and the gap of 4.6 eV is DD-RSH-CAM's by our DFT code. These values leave out spin–orbit coupling, which narrows the ground state's gap by 0.12 eV. DD-RSH-CAM's share of exact exchange falls from 100% at short range to 20% at long range, which is the inverse of the crystal's electronic permittivity, and is half way between at 0.4 Å. Where a band edge is made of d levels whose shell isn't full, DD-RSH-CAM's gap can be far too wide: by 1 to 3 eV in the monoxides from MnO to NiO (Liu et al., 2020, J. Phys.: Condens. Matter 32, 015502). In our tests it is 0.7 eV too wide in TiO₂, whose shell is empty, and in LiCoO₂, whose cobalt has no moment, it is 6.5 eV where HSE06 gives 4.2.", "As the Fermi level rises through the gap, the defect's charge goes from +3 to +2, then 0, then −1, then −2. (+3/+2) lies 2.91 eV above the valence-band top and 1.66 eV below the conduction-band bottom. (+2/0) lies 3.03 eV above the valence-band top and 1.55 eV below the conduction-band bottom. It takes more than one electron at once (negative U), and there the charge +1 lies 0.24 eV higher. (0/−1) lies 3.58 eV above the valence-band top and 1.00 eV below the conduction-band bottom. (−1/−2) lies 3.73 eV above the valence-band top and 0.85 eV below the conduction-band bottom.", "Counting from the valence-band top, the study from r²SCAN's energies, in HSE06's gap of 3.8 eV, has (+3/+2) at 2.59 eV; (+2/0) at 2.80 eV; (0/−1) at 3.21 eV; (−1/−2) at 3.43 eV. That puts (+3/+2) 1.22 eV, (+2/0) 1.01 eV, (0/−1) 0.61 eV and (−1/−2) 0.39 eV below HSE06's conduction-band bottom.", "At a charge of +3, it has 4 O at 1.73 to 1.87 Å, where Bi had 4 O at 2.08 to 2.46 Å, and lies 0.3 Å off the site, and one O atom has moved 1.9 Å off its site. At a charge of +2, with one unpaired electron and 76% of the atoms' spin on one Mo, it has 4 O at 1.73 to 1.96 Å, where Bi had 4 O at 2.08 to 2.46 Å, and lies 0.3 Å off the site, and one O atom has moved 1.9 Å off its site. At a charge of 0, with three unpaired electrons and 85% of the atoms' spin on one Mo, it has 6 O at 2.01 to 2.26 Å, where Bi had 4 O at 2.08 to 2.46 Å, and one O atom has moved 0.9 Å towards the defect's site. At a charge of −1, with two unpaired electrons and 65% of the atoms' spin on one Mo, it has 6 O at 2.01 to 2.27 Å, where Bi had 4 O at 2.08 to 2.46 Å, and 2 O atoms have moved 0.7 to 0.8 Å towards the defect's site. At a charge of −2, with three unpaired electrons and 52% of the atoms' spin on one Mo, it has 6 O at 2.04 to 2.18 Å, where Bi had 4 O at 2.08 to 2.46 Å, and 2 O atoms have moved 0.7 to 0.8 Å towards the defect's site.", "At a charge of +3, DD-RSH-CAM leaves a force of 2.0 eV/Å, net of any in the perfect cell, on an atom, so that state might gain up to some tenths of an eV by relaxing.", "At a charge of +2 and −1 at least one starting structure didn't settle, or rearranged the whole cell, and is left out. Where Mo has a partly filled d or f shell, its levels are less sure, since its structures and spins come from semilocal functionals, and a hybrid too can misplace such a shell.", "In r²SCAN another spin lay about as low at a charge of −1 and −2. The hybrid may not have been run with that spin, so such a charge may be more stable than it seems here.", "The charge −1 is stable by only 0.07 eV, which is within this method's error, so it may not be stable at all. In the study in r²SCAN, the last electron at a charge of −1 and −2 is bound hardly more deeply, if at all, than one that traps itself in the perfect crystal, which gains 0.82 eV with its self-interaction avoided. So it may belong or pass to the host, and those charges may not be stable.", "The remaining notes are on the crystal's structure and ground state.", "The ground state's band edges weren't searched for again with spin–orbit coupling, so its gap with that may be too wide.", "Without spin–orbit coupling, a wide gap in r²SCAN of an oxide of Bi is typically within about 10% of the measured edge of absorption."]}, "run_times": {"this_property": ["Our DFT code, r²SCAN DFPT permittivity and Born charges with their ground state (37 atoms, 25 k-points, further k-points of its own for the field's response): 54 s on 16 vCPUs (AMD EPYC).", "Our DFT code, RPA@r²SCAN dielectric matrix at one q-point with its ground state (37 atoms, 3 k-points, 2,432 empty bands, 100 eV screening cutoff): 4.4 min on 16 vCPUs (AMD EPYC).", "Our DFT code, DD-RSH-CAM single point (37 atoms, 15 k-points): 4.5 min on 16 vCPUs (AMD EPYC).", "Our DFT code, DD-RSH-CAM's screened stand-in single point with band energies (37 atoms, 15 k-points, bands at 4 k-points): 7.6 min on 16 vCPUs (AMD EPYC).", "Our DFT code, r²SCAN single point (37 atoms, 25 k-points): 18 s on 16 vCPUs (AMD EPYC).", "Our DFT code, HSE06 single point with band energies (37 atoms, 15 k-points, bands at 4 k-points): 6.4 min on 16 vCPUs (AMD EPYC).", "Our DFT code, r²SCAN single point with band energies (37 atoms, 36 k-points, bands at 4 k-points): 24 s on 16 vCPUs (AMD EPYC).", "Our DFT code, r²SCAN DFPT Γ-point phonons, permittivity and Born charges with their ground state (37 atoms, 25 k-points, further k-points of its own for the field's response): 4.8 min on 16 vCPUs (AMD EPYC).", "Our DFT code, r²SCAN DFPT Γ-point phonons with their ground state (37 atoms, 80 k-points): 26 min on 16 vCPUs (AMD EPYC).", "pydefect, finite-size charge corrections, 49 runs: 2 to 4 s each on 4 vCPUs, summing to 2.0 min.", "Its runs, timed or not, include those on the perfect crystal, and the semilocal search for the defect's structures."]}}